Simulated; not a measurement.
{"formula": "Hg2CdO2(SeO4)", "space_group": "P-1", "property": "infrared spectrum", "method": {"name": "r²SCAN, from the harmonic vibrations at Γ and the Born charges", "program": "dft", "known_error": "In our tests of r²SCAN on 200 measured infrared and Raman lines of 41 crystals, half of the frequencies were within 1.6% and nine in ten within 7%, soft ones worst, but no intensity was compared with a measurement."}, "notes": ["By symmetry, the optical modes are 30Ag, seen in Raman spectra alone; and 27Au, seen in infrared spectra alone.", "Only a few kinds of bond are examined in naming a mode's motion, so it may also stretch others.", "The lines are at their harmonic, transverse frequencies. Stability away from Γ wasn't calculated. Intensities are areas, averaged over directions and for a mole of the formula as it's written. A relative one has the largest as 100, and is null where symmetry forbids the line. Only the main shares of the kinetic energy are given.", "The values leave out spin–orbit coupling.", "The remaining notes are on the crystal's structure and ground state.", "The gap of an oxide of Zn, Cd, In or tetravalent Sn in r²SCAN is often half the real one."], "structure": {"cell": {"a": 6.917, "b": 7.197, "c": 7.535, "alpha": 74.8, "beta": 68.01, "gamma": 64.23}, "sites": [["Hg", "2i", 0.1555, 0.3569, 0.2951], ["Hg", "2i", 0.3421, 0.6407, 0.7048], ["Cd", "2i", 0.3336, 0.1364, 0.7119], ["Se", "2i", 0.2026, 0.8683, 0.185], ["O", "2i", 0.0595, 0.0735, 0.6707], ["O", "2i", 0.1505, 0.4784, 0.7403], ["O", "2i", 0.2249, 0.081, 0.0437], ["O", "2i", 0.2746, 0.6776, 0.0651], ["O", "2i", 0.3644, 0.793, 0.3261], ["O", "2i", 0.4493, 0.1989, 0.3628]], "relaxed_in": "r²SCAN", "starting_structure": "a measured one from the Crystallography Open Database"}, "values": {"infrared_active_lines": 27, "strongest_line_cm-1": 631, "its_intensity_km_per_mol": 820, "total_intensity_km_per_mol": 4347, "highest_polar_longitudinal_frequency_cm-1": 901, "lines": [{"frequency_cm-1": 27, "symmetry": "Ag", "relative_intensity": null, "raman_active": true, "kinetic_energy": "Hg 89%"}, {"frequency_cm-1": 44, "symmetry": "Ag", "relative_intensity": null, "raman_active": true, "kinetic_energy": "Hg 79%"}, {"frequency_cm-1": 47, "symmetry": "Ag", "relative_intensity": null, "raman_active": true, "kinetic_energy": "Hg 71%"}, {"frequency_cm-1": 56, "symmetry": "Au", "relative_intensity": 0, "raman_active": false, "kinetic_energy": "Hg 56%, Cd 19%"}, {"frequency_cm-1": 62, "symmetry": "Ag", "relative_intensity": null, "raman_active": true, "kinetic_energy": "Hg 56%, Cd 32%"}, {"frequency_cm-1": 66, "symmetry": "Au", "relative_intensity": 0, "raman_active": false, "kinetic_energy": "Hg 92%"}, {"frequency_cm-1": 69, "symmetry": "Ag", "relative_intensity": null, "raman_active": true, "kinetic_energy": "Hg 66%"}, {"frequency_cm-1": 72, "symmetry": "Au", "relative_intensity": 4, "raman_active": false, "kinetic_energy": "O 38%, Hg 25%, Cd 19%"}, {"frequency_cm-1": 79, "symmetry": "Au", "relative_intensity": 4, "raman_active": false, "kinetic_energy": "Cd 31%, O 27%, Hg 22%"}, {"frequency_cm-1": 79, "symmetry": "Ag", "relative_intensity": null, "raman_active": true, "kinetic_energy": "O 38%, Se 30%, Cd 16%"}, {"frequency_cm-1": 86, "symmetry": "Ag", "relative_intensity": null, "raman_active": true, "kinetic_energy": "Hg 44%, O 27%, Cd 19%"}, {"frequency_cm-1": 89, "symmetry": "Au", "relative_intensity": 4, "raman_active": false, "kinetic_energy": "Hg 45%, O 31%, Se 19%"}, {"frequency_cm-1": 95, "symmetry": "Ag", "relative_intensity": null, "raman_active": true, "kinetic_energy": "O 43%, Hg 29%, Cd 23%"}, {"frequency_cm-1": 97, "symmetry": "Ag", "relative_intensity": null, "raman_active": true, "kinetic_energy": "O 48%, Se 40%", "motion": "shifts SeO₄ groups"}, {"frequency_cm-1": 100, "symmetry": "Au", "relative_intensity": 3, "raman_active": false, "kinetic_energy": "O 58%, Hg 23%"}, {"frequency_cm-1": 104, "symmetry": "Ag", "relative_intensity": null, "raman_active": true, "kinetic_energy": "O 62%, Cd 27%"}, {"frequency_cm-1": 104, "symmetry": "Au", "relative_intensity": 4, "raman_active": false, "kinetic_energy": "O 50%, Cd 24%, Hg 23%"}, {"frequency_cm-1": 111, "symmetry": "Au", "relative_intensity": 2, "raman_active": false, "kinetic_energy": "Cd 43%, Hg 42%"}, {"frequency_cm-1": 115, "symmetry": "Ag", "relative_intensity": null, "raman_active": true, "kinetic_energy": "Cd 47%, Hg 46%"}, {"frequency_cm-1": 119, "symmetry": "Au", "relative_intensity": 9, "raman_active": false, "kinetic_energy": "O 55%, Se 24%"}, {"frequency_cm-1": 128, "symmetry": "Ag", "relative_intensity": null, "raman_active": true, "kinetic_energy": "O 62%, Se 24%"}, {"frequency_cm-1": 142, "symmetry": "Ag", "relative_intensity": null, "raman_active": true, "kinetic_energy": "O 72%, Hg 17%"}, {"frequency_cm-1": 152, "symmetry": "Au", "relative_intensity": 4, "raman_active": false, "kinetic_energy": "O 83%"}, {"frequency_cm-1": 163, "symmetry": "Au", "relative_intensity": 5, "raman_active": false, "kinetic_energy": "O 63%, Cd 21%"}, {"frequency_cm-1": 165, "symmetry": "Ag", "relative_intensity": null, "raman_active": true, "kinetic_energy": "O 58%, Cd 23%"}, {"frequency_cm-1": 188, "symmetry": "Au", "relative_intensity": 4, "raman_active": false, "kinetic_energy": "Hg 50%, Cd 28%, O 21%"}, {"frequency_cm-1": 194, "symmetry": "Ag", "relative_intensity": null, "raman_active": true, "kinetic_energy": "Hg 42%, O 31%, Cd 25%"}, {"frequency_cm-1": 250, "symmetry": "Ag", "relative_intensity": null, "raman_active": true, "kinetic_energy": "O 58%, Cd 25%, Se 16%"}, {"frequency_cm-1": 253, "symmetry": "Au", "relative_intensity": 8, "raman_active": false, "kinetic_energy": "O 61%, Cd 25%"}, {"frequency_cm-1": 293, "symmetry": "Au", "relative_intensity": 23, "raman_active": false, "kinetic_energy": "O 93%"}, {"frequency_cm-1": 295, "symmetry": "Ag", "relative_intensity": null, "raman_active": true, "kinetic_energy": "O 94%"}, {"frequency_cm-1": 306, "symmetry": "Ag", "relative_intensity": null, "raman_active": true, "kinetic_energy": "O 99%", "motion": "bends SeO₄ groups"}, {"frequency_cm-1": 308, "symmetry": "Au", "relative_intensity": 0, "raman_active": false, "kinetic_energy": "O 99%", "motion": "bends SeO₄ groups"}, {"frequency_cm-1": 354, "symmetry": "Ag", "relative_intensity": null, "raman_active": true, "kinetic_energy": "O 99%", "motion": "bends SeO₄ groups"}, {"frequency_cm-1": 363, "symmetry": "Au", "relative_intensity": 17, "raman_active": false, "kinetic_energy": "O 70%, Se 29%", "motion": "bends SeO₄ groups"}, {"frequency_cm-1": 375, "symmetry": "Au", "relative_intensity": 7, "raman_active": false, "kinetic_energy": "O 96%", "motion": "bends SeO₄ groups"}, {"frequency_cm-1": 381, "symmetry": "Ag", "relative_intensity": null, "raman_active": true, "kinetic_energy": "O 73%, Se 26%", "motion": "bends SeO₄ groups"}, {"frequency_cm-1": 410, "symmetry": "Au", "relative_intensity": 25, "raman_active": false, "kinetic_energy": "O 80%, Se 19%", "motion": "bends SeO₄ groups"}, {"frequency_cm-1": 414, "symmetry": "Ag", "relative_intensity": null, "raman_active": true, "kinetic_energy": "O 80%, Se 19%", "motion": "bends SeO₄ groups"}, {"frequency_cm-1": 419, "symmetry": "Au", "relative_intensity": 25, "raman_active": false, "kinetic_energy": "O 81%, Se 18%", "motion": "bends SeO₄ groups"}, {"frequency_cm-1": 430, "symmetry": "Ag", "relative_intensity": null, "raman_active": true, "kinetic_energy": "O 86%", "motion": "bends SeO₄ groups"}, {"frequency_cm-1": 432, "symmetry": "Au", "relative_intensity": 2, "raman_active": false, "kinetic_energy": "O 97%"}, {"frequency_cm-1": 463, "symmetry": "Ag", "relative_intensity": null, "raman_active": true, "kinetic_energy": "O 97%"}, {"frequency_cm-1": 534, "symmetry": "Au", "relative_intensity": 36, "raman_active": false, "kinetic_energy": "O 92%", "motion": "stretches Hg–O"}, {"frequency_cm-1": 538, "symmetry": "Ag", "relative_intensity": null, "raman_active": true, "kinetic_energy": "O 92%", "motion": "stretches Hg–O"}, {"frequency_cm-1": 572, "symmetry": "Au", "relative_intensity": 19, "raman_active": false, "kinetic_energy": "O 99%", "motion": "stretches Hg–O"}, {"frequency_cm-1": 575, "symmetry": "Ag", "relative_intensity": null, "raman_active": true, "kinetic_energy": "O 99%", "motion": "stretches Hg–O"}, {"frequency_cm-1": 631, "symmetry": "Ag", "relative_intensity": null, "raman_active": true, "kinetic_energy": "O 93%", "motion": "stretches Hg–O"}, {"frequency_cm-1": 631, "symmetry": "Au", "relative_intensity": 100, "raman_active": false, "kinetic_energy": "O 93%", "motion": "stretches Hg–O"}, {"frequency_cm-1": 823, "symmetry": "Ag", "relative_intensity": null, "raman_active": true, "kinetic_energy": "O 82%, Se 18%", "motion": "stretches Se–O antisymmetrically"}, {"frequency_cm-1": 828, "symmetry": "Au", "relative_intensity": 65, "raman_active": false, "kinetic_energy": "O 85%", "motion": "stretches Se–O"}, {"frequency_cm-1": 834, "symmetry": "Au", "relative_intensity": 32, "raman_active": false, "kinetic_energy": "O 93%", "motion": "stretches Se–O"}, {"frequency_cm-1": 835, "symmetry": "Ag", "relative_intensity": null, "raman_active": true, "kinetic_energy": "O 83%, Se 17%", "motion": "stretches Se–O antisymmetrically"}, {"frequency_cm-1": 839, "symmetry": "Ag", "relative_intensity": null, "raman_active": true, "kinetic_energy": "O 93%", "motion": "stretches Se–O"}, {"frequency_cm-1": 848, "symmetry": "Au", "relative_intensity": 70, "raman_active": false, "kinetic_energy": "O 80%, Se 20%", "motion": "stretches Se–O antisymmetrically"}, {"frequency_cm-1": 874, "symmetry": "Au", "relative_intensity": 58, "raman_active": false, "kinetic_energy": "O 81%, Se 19%", "motion": "stretches Se–O antisymmetrically"}, {"frequency_cm-1": 883, "symmetry": "Ag", "relative_intensity": null, "raman_active": true, "kinetic_energy": "O 80%, Se 20%", "motion": "stretches Se–O antisymmetrically"}]}, "ground_state": {"method": "r²SCAN", "program": "dft", "energy_above_hull_meV_per_atom": 0, "magnetic_order": "none"}, "notes_on_the_results": {"notes": ["The Born charges, as means over directions and each element's atoms, are 1.95 for Hg, 2.57 for Cd, 3.60 for Se and −1.68 for O. A line's dipole needn't follow from the mean Born charges, since their principal values run from 1.03 to 3.13 for Hg and from −2.92 to −0.76 for O."]}, "run_times": {"this_property": ["r²SCAN DFPT Γ-point phonons, permittivity and Born charges with their ground state (20 atoms, 60 k-points, further k-points of its own for the field's response): 2.5 min on 16 vCPUs (AMD EPYC)."]}}